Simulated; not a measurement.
{"formula": "NiCo2Te4", "space_group": "C2/m", "property": "magnetic moments under pressure", "method": {"name": "r²SCAN, from cells of slightly less and more volume with the shape and atoms relaxed, at 0 K", "program": "dft", "known_error": "In our tests of r²SCAN on three strongly magnetic metals, the net moment's fall with pressure was within 12% of the measured one in two of them, but three times too small in YFe₂, and in 29 crystals whose d ln m/d ln V was 1 or more, another meta-GGA found no magnetic order in half, and typically differed by a factor of two in the rest."}, "notes": ["The values leave out spin–orbit coupling.", "The remaining notes are on the crystal's structure and ground state.", "r²SCAN puts the magnetic metals Cr, Fe and Co too low in energy beside many of their compounds, so this crystal's energy above the hull may be too high."], "caution": "The crystal's structure or ground state is in some doubt; see the notes after the results.", "values": {"log_moment_slope_with_log_volume": 10.1, "hydrostatic_bulk_modulus_GPa": 70.5}, "structure": {"cell": {"a": 12.717, "b": 3.885, "c": 6.656, "beta": 121}, "sites": [["Ni", "2a", 0, 0, 0], ["Co", "4i", 0.2539, 0, 0.264], ["Te", "4i", 0.1304, 0, 0.467], ["Te", "4i", 0.3663, 0, 0.0306]], "relaxed_in": "r²SCAN", "starting_structure": "a calculated one from the Alexandria database"}, "ground_state": {"method": "r²SCAN", "program": "dft", "energy_above_hull_meV_per_atom": 59, "magnetic_order": "antiferromagnetic"}, "notes_on_the_results": {"notes": ["With 2% less and more volume (steps of 0.02 in ln V), and the shape and atoms relaxed, in the same magnetic order, the pressure changes by +1.52 and −1.31 GPa, which is a bulk modulus of 70.5 GPa. Each 1% of volume changes a by 0.47%, b by 0.25% and c by 0.26%, and the angles too.", "The integral of the spin density's size, which is 0.22 μB per atom, changes by −18.72% when squeezed and by +21.59% when stretched, so d ln m/d ln V is 10.08.", "The remaining notes are on the crystal's structure and ground state.", "Another structure of this formula, one built by analogy with a form of NiCo₂S₄, in space group Fd-3m, lies 59 meV per atom below the crystal.", "DFT often gives a metal weak moments that the real one lacks, so this one's may not be real."]}, "run_times": {"this_property": ["r²SCAN relaxation in a fixed cell, 7 runs (14 atoms, 336 k-points, spin-polarised): from 53 s (1 step) to 2.2 min (4 steps) on 16 vCPUs (Intel Xeon), summing to 12 min."]}}